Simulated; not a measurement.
{"formula": "KYMgTe3", "space_group": "Cmcm", "property": "Bader charges", "method": {"name": "r²SCAN+rVV10, with Bader's analysis of the density", "program": "our DFT code", "known_error": "In our tests on over 100 crystals, our DFT code's and VASP's mean charges of an element differed by 0.01 e in the median, and by about 0.3 e at most, in perchlorates, where our DFT code's match a calculation with all the electrons."}, "notes": ["Sites are numbered by element in the order of the structure's list, and are given only where an element's atoms differ by 0.05 e or more.", "A Bader charge is not an oxidation state: in a salt it's usually smaller, and in an alloy it also counts how the atoms share the space.", "Our own script averages the atoms' charges, and gives any maximum of the density on a bond between two like atoms of a non-metal or metalloid to those atoms.", "The values leave out spin–orbit coupling.", "The remaining notes are on the crystal's structure and ground state.", "The gap in r²SCAN+rVV10 is typically 20 to 30% too narrow, by our tests.", "With spin–orbit coupling a gap in r²SCAN+rVV10 is usually too narrow, so it needn't be nearer the real one than the gap without."], "values": {"mean_charges_e": {"K": 0.82, "Y": 1.88, "Mg": 1.59, "Te": -1.43}, "charges_of_unlike_sites_e": {"Te1": -1.5, "Te2": -1.4}, "mean_basin_volumes_Å3": {"K": 23.0, "Y": 16.6, "Mg": 6.9, "Te": 52.3}}, "structure": {"cell": {"a": 4.471, "b": 15.462, "c": 11.765}, "sites": [["K", "4c", 0, 0.2495, 0.25], ["Y", "4a", 0, 0, 0], ["Mg", "4c", 0, 0.5349, 0.25], ["Te", "4c", 0, 0.9265, 0.25], ["Te", "8f", 0, 0.3675, 0.5554]], "relaxed_in": "r²SCAN+rVV10", "starting_structure": "a calculated one from the Alexandria database"}, "ground_state": {"method": "r²SCAN+rVV10", "program": "our DFT code", "energy_above_hull_meV_per_atom": 31, "magnetic_order": "none"}, "run_times": {"this_property": ["Our DFT code, r²SCAN+rVV10 single point with Bader charges (12 atoms, 120 k-points): 42 s on 4 vCPUs (Intel Xeon)."]}}